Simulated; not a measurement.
{"formula": "Cd0.486Zn0.514Se", "space_group": "F-43m", "property": "random alloy", "of": {"alloy": "Cd1-xZnxSe", "x": 0.514}, "method": {"name": "r²SCAN+rVV10 on a special quasirandom cell of 70 atoms, at 0 K and without the entropy of mixing; the gap is HSE06's without spin–orbit coupling, self-consistent on one k-point, plus what a dense mesh adds in the end members, and with degenerate band edges averaged", "program": "The DFT code, and icet 4.0 for the arrangement", "known_error": "In our tests on 14 alloys of tetrahedral semiconductors, the gap (with spin–orbit coupling, where that was calculated) was on average 0.2 eV narrower than the measured one (mostly at low temperature); outside the nitrides the bowing was on average 0.1 eV off, and usually too small; and six alloys' interaction parameters lay on average 0.03 eV from those fitted to phase diagrams, usually above."}, "notes": ["The gap with spin–orbit coupling is HSE06's, less the 0.12 eV that the coupling takes from the end members' gaps in r²SCAN+rVV10, in proportion.", "The distances are means over each shared site's 4 nearest atoms.", "The formation energy is relative to hcp Cd, hcp Zn and trigonal Se.", "Our list of phases has no other structure of this formula, so none was compared."], "structure": {"cell": {"a": 5.859}, "sites": [[{"Cd": 0.486, "Zn": 0.514}, "4a", 0, 0, 0], ["Se", "4c", 0.25, 0.25, 0.25]], "relaxed_in": "r²SCAN+rVV10", "starting_structure": "one between the relaxed CdSe and ZnSe, both begun in the structure of CdSe, which is a calculated one from the Materials Project"}, "values": {"band_gap_eV": 1.92, "band_gap_with_spin_orbit_eV": 1.8, "gap_type": "direct", "valence_top_at": "Γ", "conduction_bottom_at": "Γ", "bowing_at_this_x_eV": 0.39, "end_members_gaps_in_this_structure_eV": {"CdSe": 1.52, "ZnSe": 2.48}, "mixing_energy_meV_per_atom": 11.0, "interaction_parameter_eV_per_shared_site": 0.088, "formation_energy_eV_per_atom": -0.768, "density_g_per_cm3": 5.52, "volume_Å3_per_atom": 25.14, "volume_above_vegards_law_percent": -0.3, "mean_nearest_neighbour_distances_Å": {"Cd–Se": 2.63, "Zn–Se": 2.46}}, "ground_state": {"method": "r²SCAN+rVV10", "program": "dft", "energy_above_hull_meV_per_atom": 11}, "notes_on_the_results": {"notes": ["The structure is the supercell's average, in CdSe's symmetry, and the atoms lie up to 0.29 Å from its sites. A learned potential took the relaxation's first steps, and DFT finished it."]}, "run_times": {"this_property": ["r²SCAN+rVV10 single point, 6 runs (2 atoms): from 4 s (9×9×9 k-mesh) to 6 s (280 k-points) on 4 vCPUs, summing to 30 s.", "r²SCAN+rVV10 relaxation, 2 runs (2 atoms, 4 steps): 5 s (7×7×7 k-mesh) and 6 s (6×6×6 k-mesh) on 4 vCPUs.", "r²SCAN+rVV10 relaxation (70 atoms, 2×2×2 k-mesh, 4 steps): 2.3 min on 16 vCPUs (AMD EPYC).", "r²SCAN+rVV10 single point with band energies, 6 runs (2 atoms): from 4 s (6×6×6 k-mesh, bands at 45 k-points) to 4 s (35 k-points, bands at 2 k-points) on 4 vCPUs, summing to 24 s.", "r²SCAN+rVV10 single point with band energies (70 atoms, 1 k-point, bands at 1 k-point): 21 s on 16 vCPUs (AMD EPYC).", "The learned potential PET-MAD, first guess at the structure, which DFT may not use (2 atoms): 14 s on 4 vCPUs (AMD EPYC).", "The learned potential PET-MAD, relaxations of the shaken end members, with the choice of their supercell (70 atoms): 42 s on 4 vCPUs (AMD EPYC).", "HSE06 single point with band energies, 4 runs (2 atoms, bands at 2 k-points): from 7 s (35 k-points) to 11 s (7×7×7 k-mesh) on 16 vCPUs (AMD EPYC), summing to 36 s.", "icet and the learned potential PET-MAD, search for a special quasirandom structure, and its relaxation to start DFT from (70 atoms): 41 s on 4 vCPUs (AMD EPYC).", "r²SCAN+rVV10+SOC single point with band energies, 2 runs (2 atoms, 35 k-points, bands at 2 k-points): 7 s each on 4 vCPUs (AMD EPYC).", "HSE06 single point with unfolded bands (70 atoms, 1 k-point, bands at 1 k-point): 16 min on 16 vCPUs (AMD EPYC).", "Together these used 5.3 vCPU-hours.", "Its runs, timed or not, include those on its pure end members."]}}